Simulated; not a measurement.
{"formula": "BaAuSi", "space_group": "P2_13", "property": "Bader charges", "method": {"name": "r²SCAN, with Bader's analysis of the density", "program": "our DFT code", "known_error": "In our tests on over 100 crystals, our DFT code's and VASP's mean charges of an element differed by 0.01 e in the median, and by about 0.3 e at most, in perchlorates, where our DFT code's match a calculation with all the electrons."}, "notes": ["A Bader charge is not an oxidation state: in a salt it's usually smaller, and in an alloy it also counts how the atoms share the space.", "Our own script averages the atoms' charges, and gives any maximum of the density on a bond between two like atoms of a non-metal or metalloid to those atoms.", "Electrons between the atoms, as in an electride, count as an atom's unless the density has a maximum there.", "The values leave out spin–orbit coupling."], "structure": {"cell": {"a": 6.824}, "sites": [["Ba", "4a", 0.1123, 0.1123, 0.1123], ["Au", "4a", 0.4005, 0.4005, 0.4005], ["Si", "4a", 0.8309, 0.8309, 0.8309]], "relaxed_in": "r²SCAN", "starting_structure": "a calculated one from the Alexandria database"}, "values": {"mean_charges_e": {"Ba": 1.26, "Au": -1.28, "Si": 0.02}, "mean_basin_volumes_Å3": {"Ba": 27.7, "Au": 30.6, "Si": 21.1}}, "ground_state": {"method": "r²SCAN", "program": "our DFT code", "energy_above_hull_meV_per_atom": 13, "magnetic_order": "none"}, "run_times": {"this_property": ["Our DFT code, r²SCAN single point with Bader charges (12 atoms, 250 k-points): 27 s on 4 vCPUs (AMD EPYC)."]}}